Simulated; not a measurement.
{"material": "amorphous Si₀.₆Ge₀.₄O₁.₄₅N₀.₃₆ on GaN", "family": "amorphous insulators on GaN and silicon carbide", "design": {"channel": "GaN", "host": "Si", "guest": "Ge", "share": 0.4, "nitrogen": 0.2}, "what": "one periodic stack of amorphous Si₀.₆Ge₀.₄O₁.₄₅N₀.₃₆ and GaN(0001), with two interfaces", "formula": "Ga120Ge18H18N138O72Si27", "method": "Quenched from the melt with the learned potential PET-MAD, and partly relaxed in r²SCAN with the channel's inner planes held. The barriers use this stack's line-up, HSE06 edges for the channel, and dielectric-dependent PBE0 edges for the vibrating glass. The channel is two mirrored halves, whose backs are capped with hydrogen and face each other across a gap.", "check_against_measurements": {"summary": "Barriers for holes were compared with 18 photoemission values from three groups, mostly of simple oxides on GaN. A change of insulator within one group's values was 0.63 eV off, against 1.03 eV for predicting no change, but among the metal oxides alone it was hardly better than predicting no change. Barriers for electrons failed the same check (1.6 eV off, no better than no change), and oxynitrides, the interface's own dipole and the other properties are unchecked.", "properties": {"barrier for holes": {"bar": "missed, with an error in a change of 0.63 eV, where 0.5 was allowed and predicting no change gives 1.03", "least_change_taken_as_resolved": "0.65 eV"}}, "failed": {"barrier for electrons": "an error in a change of 1.63 eV, against a bar of 0.50 and 1.60 for predicting no change"}}, "known_limit": "Against 12 measured cases on GaN and SiC, ten of this method's conduction edges were within about 0.8 eV, as often high as low. MgO's was about 3 eV too low, and that of an oxide of Al and Ti 1.5 eV too high. So a change in the barrier for electrons between insulators was no better than predicting none.", "caveats": ["By our own rule, a cell is partly crystallised if its cations' strongest Bragg peak is over half a perfect crystal's. Glassy ones have 0.15 to 0.4 of it, and some lie between.", "The hybrid's gaps of these glasses can miss those of real films by about 2 eV either way. Silica's is 9.9 eV against a measured 8.9 (Afanas'ev and Stesmans, 2000), and MgO's barriers on GaN are 2.3 eV for holes and 0.1 for electrons, against a measured 1.2 and 2.8 (Supardan and colleagues, 2019)."], "against_photoemission": "This very pair wasn't compared. In the check's SiO₂ on GaN, the barrier for holes is within 0.1 eV of the median of 2 series of measurements (whose values span 1.2 eV). Nitrogen moves the valence edge, and this design may miss by another amount.", "quench_ps": 13.8, "partly_crystallised": false, "strongest_bragg_peak_of_the_cations": 0.204, "barriers_ev": {"electrons": null, "holes": null}, "r2scan_gap_at_one_k_point_ev": 0.053, "largest_force_left_ev_angstrom": 0.084, "structure_from_learned_potential": {"lattice_angstrom": [[9.567, 5.524, 0.0], [-9.567, 5.524, 0.0], [0.0, 0.0, 49.625]], "sites_fractional": [["Ga", 0.0096, 0.494, 0.5641], ["Ga", 0.1665, 0.8336, 0.5592], ["Ga", 0.0029, 0.0078, 0.5669], ["Ga", 0.1691, 0.3415, 0.5658], ["Ga", 0.3378, 0.6756, 0.5652], ["Ga", 0.3386, 0.1734, 0.5646], ["Ga", 0.5054, 0.5086, 0.5633], ["Ga", 0.6646, 0.8388, 0.5662], ["Ga", 0.5014, 0.002, 0.5656], ["Ga", 0.6711, 0.3334, 0.565], ["Ga", 0.8328, 0.6617, 0.5664], ["Ga", 0.8304, 0.1697, 0.5637], ["N", 0.1668, 0.6676, 0.5518], ["N", 0.333, 0.0035, 0.553], ["N", 0.1717, 0.1727, 0.5534], ["N", 0.3341, 0.5052, 0.553], ["N", 0.5016, 0.8392, 0.5508], ["N", 0.5059, 0.3383, 0.5525], ["N", 0.6739, 0.6744, 0.553], ["N", 0.8354, 0.003, 0.5536], ["N", 0.6618, 0.1667, 0.5514], ["N", 0.84, 0.4976, 0.5533], ["N", 0.9982, 0.8352, 0.5546], ["N", 0.0019, 0.3272, 0.5501], ["Ga", 0.167, 0.6653, 0.512], ["Ga", 0.3354, 0.0019, 0.5124], ["Ga", 0.1669, 0.1678, 0.5133], ["Ga", 0.3326, 0.5004, 0.5131], ["Ga", 0.5006, 0.8343, 0.5126], ["Ga", 0.5012, 0.3341, 0.5127], ["Ga", 0.6679, 0.6687, 0.5132], ["Ga", 0.8331, 0.0001, 0.5136], ["Ga", 0.6659, 0.1665, 0.5124], ["Ga", 0.8341, 0.4992, 0.5132], ["Ga", 0.9979, 0.8337, 0.513], ["Ga", 0.0003, 0.3319, 0.5118], ["N", 0.0, 0.5, 0.5002], ["N", 0.1667, 0.8333, 0.5002], ["N", 0.0, 0.0, 0.5002], ["N", 0.1667, 0.3333, 0.5002], ["N", 0.3333, 0.6667, 0.5002], ["N", 0.3333, 0.1667, 0.5002], ["N", 0.5, 0.5, 0.5002], ["N", 0.6667, 0.8333, 0.5002], ["N", 0.5, 0.0, 0.5002], ["N", 0.6667, 0.3333, 0.5002], ["N", 0.8333, 0.6667, 0.5002], ["N", 0.8333, 0.1667, 0.5002], ["Ga", 0.0, 0.5, 0.4607], ["Ga", 0.1667, 0.8333, 0.4607], ["Ga", 0.0, 0.0, 0.4607], ["Ga", 0.1667, 0.3333, 0.4607], ["Ga", 0.3333, 0.6667, 0.4607], ["Ga", 0.3333, 0.1667, 0.4607], ["Ga", 0.5, 0.5, 0.4607], ["Ga", 0.6667, 0.8333, 0.4607], ["Ga", 0.5, 0.0, 0.4607], ["Ga", 0.6667, 0.3333, 0.4607], ["Ga", 0.8333, 0.6667, 0.4607], ["Ga", 0.8333, 0.1667, 0.4607], ["N", 0.1667, 0.6667, 0.4478], ["N", 0.3333, 1.0, 0.4478], ["N", 0.1667, 0.1667, 0.4478], ["N", 0.3333, 0.5, 0.4478], ["N", 0.5, 0.8333, 0.4478], ["N", 0.5, 0.3333, 0.4478], ["N", 0.6667, 0.6667, 0.4478], ["N", 0.8333, 1.0, 0.4478], ["N", 0.6667, 0.1667, 0.4478], ["N", 0.8333, 0.5, 0.4478], ["N", 0.0, 0.8333, 0.4478], ["N", 1.0, 0.3333, 0.4478], ["Ga", 0.1667, 0.6667, 0.4084], ["Ga", 0.3333, 1.0, 0.4084], ["Ga", 0.1667, 0.1667, 0.4084], ["Ga", 0.3333, 0.5, 0.4084], ["Ga", 0.5, 0.8333, 0.4084], ["Ga", 0.5, 0.3333, 0.4084], ["Ga", 0.6667, 0.6667, 0.4084], ["Ga", 0.8333, 1.0, 0.4084], ["Ga", 0.6667, 0.1667, 0.4084], ["Ga", 0.8333, 0.5, 0.4084], ["Ga", 0.0, 0.8333, 0.4084], ["Ga", 1.0, 0.3333, 0.4084], ["N", 0.0, 0.5, 0.3955], ["N", 0.1667, 0.8333, 0.3955], ["N", 0.0, 0.0, 0.3955], ["N", 0.1667, 0.3333, 0.3955], ["N", 0.3333, 0.6667, 0.3955], ["N", 0.3333, 0.1667, 0.3955], ["N", 0.5, 0.5, 0.3955], ["N", 0.6667, 0.8333, 0.3955], ["N", 0.5, 0.0, 0.3955], ["N", 0.6667, 0.3333, 0.3955], ["N", 0.8333, 0.6667, 0.3955], ["N", 0.8333, 0.1667, 0.3955], ["Ga", 0.0, 0.5, 0.356], ["Ga", 0.1667, 0.8333, 0.356], ["Ga", 0.0, 0.0, 0.356], ["Ga", 0.1667, 0.3333, 0.356], ["Ga", 0.3333, 0.6667, 0.356], ["Ga", 0.3333, 0.1667, 0.356], ["Ga", 0.5, 0.5, 0.356], ["Ga", 0.6667, 0.8333, 0.356], ["Ga", 0.5, 0.0, 0.356], ["Ga", 0.6667, 0.3333, 0.356], ["Ga", 0.8333, 0.6667, 0.356], ["Ga", 0.8333, 0.1667, 0.356], ["N", 0.1667, 0.6667, 0.3431], ["N", 0.3333, 1.0, 0.3431], ["N", 0.1667, 0.1667, 0.3431], ["N", 0.3333, 0.5, 0.3431], ["N", 0.5, 0.8333, 0.3431], ["N", 0.5, 0.3333, 0.3431], ["N", 0.6667, 0.6667, 0.3431], ["N", 0.8333, 1.0, 0.3431], ["N", 0.6667, 0.1667, 0.3431], ["N", 0.8333, 0.5, 0.3431], ["N", 0.0, 0.8333, 0.3431], ["N", 1.0, 0.3333, 0.3431], ["H", 0.3333, 1.0, 0.3226], ["H", 0.1667, 0.1667, 0.3226], ["H", 0.3333, 0.5, 0.3226], ["H", 0.5, 0.8333, 0.3226], ["H", 0.6667, 0.6667, 0.3226], ["H", 0.6667, 0.1667, 0.3226], ["H", 0.8333, 0.5, 0.3226], ["H", 0.0, 0.8333, 0.3226], ["H", 1.0, 0.3333, 0.3226], ["Ga", 0.9973, 0.4995, 0.0017], ["Ga", 0.1717, 0.8362, 0.9969], ["Ga", 0.0133, 0.0067, 0.999], ["Ga", 0.1682, 0.3377, 0.001], ["Ga", 0.3365, 0.6666, 0.9996], ["Ga", 0.338, 0.1699, 0.9965], ["Ga", 0.4979, 0.5033, 0.9994], ["Ga", 0.6722, 0.8366, 0.0033], ["Ga", 0.5021, 0.9996, 0.0016], ["Ga", 0.6663, 0.341, 0.0029], ["Ga", 0.8383, 0.6748, 0.0027], ["Ga", 0.8379, 0.1703, 0.0008], ["N", 0.1658, 0.6667, 0.0112], ["N", 0.3358, 0.0038, 0.0113], ["N", 0.1764, 0.1742, 0.0123], ["N", 0.3334, 0.5027, 0.0138], ["N", 0.5011, 0.8347, 0.0142], ["N", 0.4969, 0.3352, 0.0124], ["N", 0.6669, 0.6662, 0.0134], ["N", 0.8453, 0.0063, 0.0134], ["N", 0.6662, 0.1709, 0.0128], ["N", 0.8351, 0.5031, 0.014], ["N", 0.0093, 0.8391, 0.0127], ["N", 0.9993, 0.337, 0.0136], ["Ga", 0.1672, 0.6676, 0.0517], ["Ga", 0.333, 0.0009, 0.0515], ["Ga", 0.1684, 0.1676, 0.0518], ["Ga", 0.3334, 0.5005, 0.0525], ["Ga", 0.4995, 0.8331, 0.053], ["Ga", 0.4977, 0.3329, 0.0521], ["Ga", 0.6658, 0.6657, 0.0528], ["Ga", 0.8363, 0.0014, 0.0525], ["Ga", 0.6665, 0.1667, 0.0526], ["Ga", 0.8339, 0.5003, 0.0534], ["Ga", 0.0025, 0.8353, 0.0521], ["Ga", 0.0001, 0.3337, 0.0529], ["N", 0.0, 0.5, 0.0652], ["N", 0.1667, 0.8333, 0.0652], ["N", 0.0, 0.0, 0.0652], ["N", 0.1667, 0.3333, 0.0652], ["N", 0.3333, 0.6667, 0.0652], ["N", 0.3333, 0.1667, 0.0652], ["N", 0.5, 0.5, 0.0652], ["N", 0.6667, 0.8333, 0.0652], ["N", 0.5, 0.0, 0.0652], ["N", 0.6667, 0.3333, 0.0652], ["N", 0.8333, 0.6667, 0.0652], ["N", 0.8333, 0.1667, 0.0652], ["Ga", 0.0, 0.5, 0.1047], ["Ga", 0.1667, 0.8333, 0.1047], ["Ga", 0.0, 0.0, 0.1047], ["Ga", 0.1667, 0.3333, 0.1047], ["Ga", 0.3333, 0.6667, 0.1047], ["Ga", 0.3333, 0.1667, 0.1047], ["Ga", 0.5, 0.5, 0.1047], ["Ga", 0.6667, 0.8333, 0.1047], ["Ga", 0.5, 0.0, 0.1047], ["Ga", 0.6667, 0.3333, 0.1047], ["Ga", 0.8333, 0.6667, 0.1047], ["Ga", 0.8333, 0.1667, 0.1047], ["N", 0.1667, 0.6667, 0.1176], ["N", 0.3333, 1.0, 0.1176], ["N", 0.1667, 0.1667, 0.1176], ["N", 0.3333, 0.5, 0.1176], ["N", 0.5, 0.8333, 0.1176], ["N", 0.5, 0.3333, 0.1176], ["N", 0.6667, 0.6667, 0.1176], ["N", 0.8333, 1.0, 0.1176], ["N", 0.6667, 0.1667, 0.1176], ["N", 0.8333, 0.5, 0.1176], ["N", 0.0, 0.8333, 0.1176], ["N", 1.0, 0.3333, 0.1176], ["Ga", 0.1667, 0.6667, 0.157], ["Ga", 0.3333, 1.0, 0.157], ["Ga", 0.1667, 0.1667, 0.157], ["Ga", 0.3333, 0.5, 0.157], ["Ga", 0.5, 0.8333, 0.157], ["Ga", 0.5, 0.3333, 0.157], ["Ga", 0.6667, 0.6667, 0.157], ["Ga", 0.8333, 1.0, 0.157], ["Ga", 0.6667, 0.1667, 0.157], ["Ga", 0.8333, 0.5, 0.157], ["Ga", 0.0, 0.8333, 0.157], ["Ga", 1.0, 0.3333, 0.157], ["N", 0.0, 0.5, 0.1699], ["N", 0.1667, 0.8333, 0.1699], ["N", 0.0, 0.0, 0.1699], ["N", 0.1667, 0.3333, 0.1699], ["N", 0.3333, 0.6667, 0.1699], ["N", 0.3333, 0.1667, 0.1699], ["N", 0.5, 0.5, 0.1699], ["N", 0.6667, 0.8333, 0.1699], ["N", 0.5, 0.0, 0.1699], ["N", 0.6667, 0.3333, 0.1699], ["N", 0.8333, 0.6667, 0.1699], ["N", 0.8333, 0.1667, 0.1699], ["Ga", 0.0, 0.5, 0.2093], ["Ga", 0.1667, 0.8333, 0.2093], ["Ga", 0.0, 0.0, 0.2093], ["Ga", 0.1667, 0.3333, 0.2093], ["Ga", 0.3333, 0.6667, 0.2093], ["Ga", 0.3333, 0.1667, 0.2093], ["Ga", 0.5, 0.5, 0.2093], ["Ga", 0.6667, 0.8333, 0.2093], ["Ga", 0.5, 0.0, 0.2093], ["Ga", 0.6667, 0.3333, 0.2093], ["Ga", 0.8333, 0.6667, 0.2093], ["Ga", 0.8333, 0.1667, 0.2093], ["N", 0.1667, 0.6667, 0.2222], ["N", 0.3333, 1.0, 0.2222], ["N", 0.1667, 0.1667, 0.2222], ["N", 0.3333, 0.5, 0.2222], ["N", 0.5, 0.8333, 0.2222], ["N", 0.5, 0.3333, 0.2222], ["N", 0.6667, 0.6667, 0.2222], ["N", 0.8333, 1.0, 0.2222], ["N", 0.6667, 0.1667, 0.2222], ["N", 0.8333, 0.5, 0.2222], ["N", 0.0, 0.8333, 0.2222], ["N", 1.0, 0.3333, 0.2222], ["H", 0.3333, 1.0, 0.2428], ["H", 0.1667, 0.1667, 0.2428], ["H", 0.3333, 0.5, 0.2428], ["H", 0.5, 0.8333, 0.2428], ["H", 0.6667, 0.6667, 0.2428], ["H", 0.6667, 0.1667, 0.2428], ["H", 0.8333, 0.5, 0.2428], ["H", 0.0, 0.8333, 0.2428], ["H", 1.0, 0.3333, 0.2428], ["O", 0.8734, 0.642, 0.7084], ["O", 0.7632, 0.9635, 0.6628], ["O", 0.1922, 0.3524, 0.7793], ["N", 0.4298, 0.3955, 0.6532], ["O", 0.6269, 0.7004, 0.6612], ["N", 0.7419, 0.5076, 0.6549], ["Ge", 0.3016, 0.1959, 0.7368], ["O", 0.3323, 0.0602, 0.744], ["O", 0.1587, 0.1999, 0.9248], ["O", 0.5253, 0.63, 0.8373], ["O", 0.6598, 0.6148, 0.8804], ["Si", 0.6603, 0.6303, 0.8478], ["O", 0.6523, 0.338, 0.6071], ["O", 0.7282, 0.7121, 0.7388], ["O", 0.3765, 0.8485, 0.7384], ["O", 0.7287, 0.5325, 0.8398], ["O", 0.253, 0.9016, 0.827], ["O", 0.5397, 0.6849, 0.924], ["O", 0.0917, 0.017, 0.965], ["Si", 0.6449, 0.715, 0.7657], ["O", 0.5219, 0.7439, 0.757], ["Si", 0.4924, 0.849, 0.6138], ["O", 0.922, 0.1637, 0.7774], ["O", 0.3501, 0.7294, 0.5998], ["N", 0.4753, 0.1605, 0.6566], ["N", 0.9992, 0.6863, 0.8121], ["O", 0.7656, 0.2069, 0.6643], ["N", 0.953, 0.7424, 0.8779], ["O", 0.129, 0.3367, 0.9658], ["Si", 0.6572, 0.825, 0.9098], ["Ge", 0.3456, 0.2165, 0.667], ["O", 0.605, 0.1449, 0.7668], ["Ge", 0.974, 0.3375, 0.705], ["O", 0.8006, 0.7805, 0.8376], ["Si", 0.722, 0.5788, 0.724], ["Ge", 0.5846, 0.834, 0.6725], ["O", 0.4385, 0.95, 0.864], ["Ge", 0.9162, 0.5544, 0.6683], ["O", 0.5891, 0.8376, 0.8815], ["O", 0.6551, 0.3964, 0.9645], ["Si", 0.7739, 0.4846, 0.6218], ["Ge", 0.6952, 0.1611, 0.7372], ["O", 0.2201, 0.8428, 0.9604], ["O", 0.1373, 0.8204, 0.7223], ["Si", 0.0631, 0.2545, 0.7591], ["O", 0.7925, 0.5631, 0.9195], ["Si", 0.6798, 0.9938, 0.9542], ["N", 0.9682, 0.1807, 0.6913], ["Si", 0.1838, 0.379, 0.8112], ["O", 0.6909, 0.9733, 0.9225], ["Si", 0.1393, 0.3326, 0.9338], ["N", 0.1179, 0.158, 0.7411], ["Ge", 0.599, 0.5377, 0.6674], ["O", 0.0015, 0.4742, 0.6832], ["O", 0.4253, 0.3336, 0.7559], ["O", 0.825, 0.6153, 0.6025], ["Si", 0.8605, 0.1286, 0.6628], ["O", 0.286, 0.5376, 0.8188], ["O", 0.0242, 0.0348, 0.6037], ["O", 0.4658, 0.5009, 0.9632], ["O", 0.5367, 0.9626, 0.6865], ["N", 0.0612, 0.9653, 0.81], ["Si", 0.2602, 0.8921, 0.7451], ["O", 0.5893, 0.5662, 0.7815], ["Ge", 0.5431, 0.239, 0.9422], ["O", 0.6144, 0.2103, 0.7111], ["Si", 0.1272, 0.8491, 0.8048], ["Ge", 0.5924, 0.1323, 0.6793], ["O", 0.7545, 0.8442, 0.7845], ["O", 0.913, 0.4684, 0.6322], ["O", 0.9102, 0.4602, 0.9565], ["Si", 0.898, 0.1979, 0.8087], ["O", 0.6864, 0.8656, 0.9673], ["O", 0.0275, 0.3464, 0.8183], ["Si", 0.3996, 0.667, 0.8358], ["O", 0.0899, 0.4618, 0.5959], ["O", 0.8159, 0.2386, 0.5968], ["N", 0.9819, 0.2146, 0.637], ["O", 0.4734, 0.8131, 0.6453], ["Ge", 0.0667, 0.9242, 0.8858], ["O", 0.3833, 0.205, 0.6044], ["Ge", 0.9584, 0.3409, 0.617], ["O", 0.1617, 0.9737, 0.9149], ["Si", 0.1942, 0.091, 0.9401], ["O", 0.8571, 0.6692, 0.9665], ["O", 0.5097, 0.5161, 0.6004], ["O", 0.8063, 0.8214, 0.9093], ["Si", 0.0859, 0.0984, 0.8323], ["O", 0.5028, 0.0857, 0.8165], ["O", 0.2054, 0.2604, 0.8275], ["Ge", 0.3937, 0.3722, 0.6175], ["O", 0.6344, 0.8613, 0.6014], ["Ge", 0.908, 0.6694, 0.8406], ["O", 0.5981, 0.5013, 0.702], ["O", 0.9961, 0.9279, 0.6985], ["Ge", 0.0752, 0.1109, 0.705], ["N", 0.2701, 0.191, 0.6999], ["O", 0.7642, 0.218, 0.8106], ["O", 0.2827, 0.4712, 0.9239], ["Ge", 0.8713, 0.9077, 0.8105], ["O", 0.4446, 0.8159, 0.821], ["N", 0.8042, 0.1542, 0.9637], ["Si", 0.4126, 0.9391, 0.8315], ["O", 0.9952, 0.3193, 0.9207], ["O", 0.52, 0.7529, 0.705], ["O", 0.1109, 0.0579, 0.8634], ["Ge", 0.3516, 0.8191, 0.9473], ["Ge", 0.8425, 0.2871, 0.9387], ["O", 0.6624, 0.9892, 0.734], ["O", 0.3736, 0.8304, 0.9118], ["Si", 0.5167, 0.8383, 0.7317], ["Si", 0.0957, 0.1632, 0.6241], ["O", 0.0376, 0.7358, 0.6712], ["Si", 0.8067, 0.5273, 0.951], ["O", 0.1893, 0.849, 0.7749], ["N", 0.3533, 0.673, 0.9617], ["N", 0.9157, 0.0737, 0.8271], ["Si", 0.6219, 0.2003, 0.7971], ["O", 0.3412, 0.6789, 0.8654], ["O", 0.1857, 0.14, 0.6476], ["N", 0.8678, 0.3194, 0.7344], ["O", 0.6041, 0.3384, 0.7949], ["N", 0.4972, 0.0091, 0.6046], ["Si", 0.8011, 0.678, 0.8985], ["Si", 0.577, 0.4203, 0.7705], ["Si", 0.0181, 0.7937, 0.7007], ["O", 0.6973, 0.4664, 0.7473], ["N", 0.0195, 0.3587, 0.7406], ["O", 0.5183, 0.9763, 0.9614], ["N", 0.3663, 0.1681, 0.954], ["Si", 0.4344, 0.8255, 0.8823], ["Ge", 0.5042, 0.155, 0.6202], ["O", 0.2146, 0.3079, 0.6067], ["Si", 0.4111, 0.5794, 0.9436], ["N", 0.6736, 0.2421, 0.922]]}, "structure_after_r2scan": {"lattice_angstrom": [[9.567, 5.524, 0.0], [-9.567, 5.524, 0.0], [0.0, 0.0, 49.625]], "sites_fractional": [["Ga", 0.0075, 0.4889, 0.564], ["Ga", 0.1651, 0.8298, 0.5616], ["Ga", 0.0012, 0.0038, 0.5669], ["Ga", 0.1638, 0.3408, 0.567], ["Ga", 0.3357, 0.6721, 0.5647], ["Ga", 0.3356, 0.1696, 0.5649], ["Ga", 0.5021, 0.504, 0.564], ["Ga", 0.6628, 0.8345, 0.566], ["Ga", 0.4995, 0.9978, 0.5662], ["Ga", 0.6685, 0.3295, 0.5656], ["Ga", 0.8308, 0.6572, 0.5672], ["Ga", 0.8277, 0.1652, 0.563], ["N", 0.1639, 0.6637, 0.5518], ["N", 0.331, 0.0001, 0.5533], ["N", 0.1696, 0.1716, 0.5537], ["N", 0.3317, 0.5016, 0.5531], ["N", 0.5004, 0.8366, 0.5506], ["N", 0.5037, 0.335, 0.5527], ["N", 0.6713, 0.6694, 0.5533], ["N", 0.8334, 0.9987, 0.5533], ["N", 0.6585, 0.1632, 0.5513], ["N", 0.8379, 0.4936, 0.5535], ["N", 0.9962, 0.831, 0.5547], ["N", 0.9981, 0.3231, 0.5493], ["Ga", 0.1665, 0.6655, 0.5123], ["Ga", 0.3347, 0.001, 0.5129], ["Ga", 0.1668, 0.1681, 0.5138], ["Ga", 0.3321, 0.4996, 0.5133], ["Ga", 0.5006, 0.8343, 0.5125], ["Ga", 0.501, 0.3337, 0.513], ["Ga", 0.6677, 0.668, 0.5135], ["Ga", 0.8331, 0.9996, 0.5135], ["Ga", 0.6652, 0.1662, 0.5126], ["Ga", 0.8338, 0.4987, 0.5134], ["Ga", 0.998, 0.8331, 0.5134], ["Ga", 0.0002, 0.3318, 0.5116], ["N", 0.0, 0.5, 0.5002], ["N", 0.1667, 0.8333, 0.5002], ["N", 0.0, 0.0, 0.5002], ["N", 0.1667, 0.3333, 0.5002], ["N", 0.3333, 0.6667, 0.5002], ["N", 0.3333, 0.1667, 0.5002], ["N", 0.5, 0.5, 0.5002], ["N", 0.6667, 0.8333, 0.5002], ["N", 0.5, 0.0, 0.5002], ["N", 0.6667, 0.3333, 0.5002], ["N", 0.8333, 0.6667, 0.5002], ["N", 0.8333, 0.1667, 0.5002], ["Ga", 0.0, 0.5, 0.4607], ["Ga", 0.1667, 0.8333, 0.4607], ["Ga", 0.0, 0.0, 0.4607], ["Ga", 0.1667, 0.3333, 0.4607], ["Ga", 0.3333, 0.6667, 0.4607], ["Ga", 0.3333, 0.1667, 0.4607], ["Ga", 0.5, 0.5, 0.4607], ["Ga", 0.6667, 0.8333, 0.4607], ["Ga", 0.5, 0.0, 0.4607], ["Ga", 0.6667, 0.3333, 0.4607], ["Ga", 0.8333, 0.6667, 0.4607], ["Ga", 0.8333, 0.1667, 0.4607], ["N", 0.1667, 0.6667, 0.4478], ["N", 0.3333, 1.0, 0.4478], ["N", 0.1667, 0.1667, 0.4478], ["N", 0.3333, 0.5, 0.4478], ["N", 0.5, 0.8333, 0.4478], ["N", 0.5, 0.3333, 0.4478], ["N", 0.6667, 0.6667, 0.4478], ["N", 0.8333, 1.0, 0.4478], ["N", 0.6667, 0.1667, 0.4478], ["N", 0.8333, 0.5, 0.4478], ["N", 0.0, 0.8333, 0.4478], ["N", 1.0, 0.3333, 0.4478], ["Ga", 0.1667, 0.6667, 0.4084], ["Ga", 0.3333, 1.0, 0.4084], ["Ga", 0.1667, 0.1667, 0.4084], ["Ga", 0.3333, 0.5, 0.4084], ["Ga", 0.5, 0.8333, 0.4084], ["Ga", 0.5, 0.3333, 0.4084], ["Ga", 0.6667, 0.6667, 0.4084], ["Ga", 0.8333, 1.0, 0.4084], ["Ga", 0.6667, 0.1667, 0.4084], ["Ga", 0.8333, 0.5, 0.4084], ["Ga", 0.0, 0.8333, 0.4084], ["Ga", 1.0, 0.3333, 0.4084], ["N", 0.0, 0.5, 0.3955], ["N", 0.1667, 0.8333, 0.3955], ["N", 0.0, 0.0, 0.3955], ["N", 0.1667, 0.3333, 0.3955], ["N", 0.3333, 0.6667, 0.3955], ["N", 0.3333, 0.1667, 0.3955], ["N", 0.5, 0.5, 0.3955], ["N", 0.6667, 0.8333, 0.3955], ["N", 0.5, 0.0, 0.3955], ["N", 0.6667, 0.3333, 0.3955], ["N", 0.8333, 0.6667, 0.3955], ["N", 0.8333, 0.1667, 0.3955], ["Ga", 0.0, 0.5, 0.356], ["Ga", 0.1667, 0.8333, 0.356], ["Ga", 0.0, 0.0, 0.356], ["Ga", 0.1667, 0.3333, 0.356], ["Ga", 0.3333, 0.6667, 0.356], ["Ga", 0.3333, 0.1667, 0.356], ["Ga", 0.5, 0.5, 0.356], ["Ga", 0.6667, 0.8333, 0.356], ["Ga", 0.5, 0.0, 0.356], ["Ga", 0.6667, 0.3333, 0.356], ["Ga", 0.8333, 0.6667, 0.356], ["Ga", 0.8333, 0.1667, 0.356], ["N", 0.1667, 0.6667, 0.3431], ["N", 0.3333, 1.0, 0.3431], ["N", 0.1667, 0.1667, 0.3431], ["N", 0.3333, 0.5, 0.3431], ["N", 0.5, 0.8333, 0.3431], ["N", 0.5, 0.3333, 0.3431], ["N", 0.6667, 0.6667, 0.3431], ["N", 0.8333, 1.0, 0.3431], ["N", 0.6667, 0.1667, 0.3431], ["N", 0.8333, 0.5, 0.3431], ["N", 0.0, 0.8333, 0.3431], ["N", 1.0, 0.3333, 0.3431], ["H", 0.3333, 1.0, 0.3226], ["H", 0.1667, 0.1667, 0.3226], ["H", 0.3333, 0.5, 0.3226], ["H", 0.5, 0.8333, 0.3226], ["H", 0.6667, 0.6667, 0.3226], ["H", 0.6667, 0.1667, 0.3226], ["H", 0.8333, 0.5, 0.3226], ["H", 0.0, 0.8333, 0.3226], ["H", 1.0, 0.3333, 0.3226], ["Ga", 0.9945, 0.496, 0.0002], ["Ga", 0.1691, 0.8349, 0.9966], ["Ga", 0.0125, 0.0041, 0.9986], ["Ga", 0.1649, 0.3353, 0.001], ["Ga", 0.3328, 0.6635, 0.9997], ["Ga", 0.3359, 0.1681, 0.9959], ["Ga", 0.4947, 0.5, 0.9994], ["Ga", 0.6698, 0.8338, 0.0032], ["Ga", 0.4996, 0.9966, 0.0008], ["Ga", 0.6644, 0.3388, 0.0029], ["Ga", 0.8365, 0.6718, 0.0023], ["Ga", 0.8358, 0.1666, 0.0002], ["N", 0.1625, 0.6643, 0.0113], ["N", 0.3345, 0.002, 0.0113], ["N", 0.1745, 0.1726, 0.0123], ["N", 0.3307, 0.5001, 0.014], ["N", 0.499, 0.8326, 0.0142], ["N", 0.4953, 0.3334, 0.0126], ["N", 0.6649, 0.6634, 0.0133], ["N", 0.8439, 0.0035, 0.0132], ["N", 0.6642, 0.1682, 0.0126], ["N", 0.8336, 0.5007, 0.014], ["N", 0.0065, 0.8362, 0.0128], ["N", 0.9956, 0.334, 0.0137], ["Ga", 0.1661, 0.6668, 0.0514], ["Ga", 0.3329, 0.0007, 0.0512], ["Ga", 0.1684, 0.1676, 0.0516], ["Ga", 0.333, 0.5002, 0.0525], ["Ga", 0.4991, 0.833, 0.0528], ["Ga", 0.4974, 0.3326, 0.052], ["Ga", 0.6657, 0.6653, 0.0525], ["Ga", 0.8364, 0.0012, 0.0523], ["Ga", 0.6661, 0.1663, 0.0523], ["Ga", 0.8341, 0.5002, 0.053], ["Ga", 0.0022, 0.8348, 0.0519], ["Ga", 0.9995, 0.3337, 0.0526], ["N", 0.0, 0.5, 0.0652], ["N", 0.1667, 0.8333, 0.0652], ["N", 0.0, 0.0, 0.0652], ["N", 0.1667, 0.3333, 0.0652], ["N", 0.3333, 0.6667, 0.0652], ["N", 0.3333, 0.1667, 0.0652], ["N", 0.5, 0.5, 0.0652], ["N", 0.6667, 0.8333, 0.0652], ["N", 0.5, 0.0, 0.0652], ["N", 0.6667, 0.3333, 0.0652], ["N", 0.8333, 0.6667, 0.0652], ["N", 0.8333, 0.1667, 0.0652], ["Ga", 0.0, 0.5, 0.1047], ["Ga", 0.1667, 0.8333, 0.1047], ["Ga", 0.0, 0.0, 0.1047], ["Ga", 0.1667, 0.3333, 0.1047], ["Ga", 0.3333, 0.6667, 0.1047], ["Ga", 0.3333, 0.1667, 0.1047], ["Ga", 0.5, 0.5, 0.1047], ["Ga", 0.6667, 0.8333, 0.1047], ["Ga", 0.5, 0.0, 0.1047], ["Ga", 0.6667, 0.3333, 0.1047], ["Ga", 0.8333, 0.6667, 0.1047], ["Ga", 0.8333, 0.1667, 0.1047], ["N", 0.1667, 0.6667, 0.1176], ["N", 0.3333, 1.0, 0.1176], ["N", 0.1667, 0.1667, 0.1176], ["N", 0.3333, 0.5, 0.1176], ["N", 0.5, 0.8333, 0.1176], ["N", 0.5, 0.3333, 0.1176], ["N", 0.6667, 0.6667, 0.1176], ["N", 0.8333, 1.0, 0.1176], ["N", 0.6667, 0.1667, 0.1176], ["N", 0.8333, 0.5, 0.1176], ["N", 0.0, 0.8333, 0.1176], ["N", 1.0, 0.3333, 0.1176], ["Ga", 0.1667, 0.6667, 0.157], ["Ga", 0.3333, 1.0, 0.157], ["Ga", 0.1667, 0.1667, 0.157], ["Ga", 0.3333, 0.5, 0.157], ["Ga", 0.5, 0.8333, 0.157], ["Ga", 0.5, 0.3333, 0.157], ["Ga", 0.6667, 0.6667, 0.157], ["Ga", 0.8333, 1.0, 0.157], ["Ga", 0.6667, 0.1667, 0.157], ["Ga", 0.8333, 0.5, 0.157], ["Ga", 0.0, 0.8333, 0.157], ["Ga", 1.0, 0.3333, 0.157], ["N", 0.0, 0.5, 0.1699], ["N", 0.1667, 0.8333, 0.1699], ["N", 0.0, 0.0, 0.1699], ["N", 0.1667, 0.3333, 0.1699], ["N", 0.3333, 0.6667, 0.1699], ["N", 0.3333, 0.1667, 0.1699], ["N", 0.5, 0.5, 0.1699], ["N", 0.6667, 0.8333, 0.1699], ["N", 0.5, 0.0, 0.1699], ["N", 0.6667, 0.3333, 0.1699], ["N", 0.8333, 0.6667, 0.1699], ["N", 0.8333, 0.1667, 0.1699], ["Ga", 0.0, 0.5, 0.2093], ["Ga", 0.1667, 0.8333, 0.2093], ["Ga", 0.0, 0.0, 0.2093], ["Ga", 0.1667, 0.3333, 0.2093], ["Ga", 0.3333, 0.6667, 0.2093], ["Ga", 0.3333, 0.1667, 0.2093], ["Ga", 0.5, 0.5, 0.2093], ["Ga", 0.6667, 0.8333, 0.2093], ["Ga", 0.5, 0.0, 0.2093], ["Ga", 0.6667, 0.3333, 0.2093], ["Ga", 0.8333, 0.6667, 0.2093], ["Ga", 0.8333, 0.1667, 0.2093], ["N", 0.1667, 0.6667, 0.2222], ["N", 0.3333, 1.0, 0.2222], ["N", 0.1667, 0.1667, 0.2222], ["N", 0.3333, 0.5, 0.2222], ["N", 0.5, 0.8333, 0.2222], ["N", 0.5, 0.3333, 0.2222], ["N", 0.6667, 0.6667, 0.2222], ["N", 0.8333, 1.0, 0.2222], ["N", 0.6667, 0.1667, 0.2222], ["N", 0.8333, 0.5, 0.2222], ["N", 0.0, 0.8333, 0.2222], ["N", 1.0, 0.3333, 0.2222], ["H", 0.3333, 1.0, 0.2428], ["H", 0.1667, 0.1667, 0.2428], ["H", 0.3333, 0.5, 0.2428], ["H", 0.5, 0.8333, 0.2428], ["H", 0.6667, 0.6667, 0.2428], ["H", 0.6667, 0.1667, 0.2428], ["H", 0.8333, 0.5, 0.2428], ["H", 0.0, 0.8333, 0.2428], ["H", 1.0, 0.3333, 0.2428], ["O", 0.862, 0.6217, 0.7077], ["O", 0.7527, 0.9496, 0.6627], ["O", 0.179, 0.3505, 0.7779], ["N", 0.423, 0.3817, 0.6537], ["O", 0.6271, 0.6883, 0.6629], ["N", 0.7397, 0.4974, 0.655], ["Ge", 0.2884, 0.1772, 0.7381], ["O", 0.3161, 0.0398, 0.7453], ["O", 0.1493, 0.1903, 0.9274], ["O", 0.4975, 0.5928, 0.8382], ["O", 0.6413, 0.5905, 0.8803], ["Si", 0.6447, 0.6134, 0.8478], ["O", 0.6487, 0.3294, 0.6072], ["O", 0.717, 0.6909, 0.7381], ["O", 0.3644, 0.8304, 0.7387], ["O", 0.7112, 0.5188, 0.8378], ["O", 0.2351, 0.864, 0.8273], ["O", 0.5214, 0.6727, 0.9241], ["O", 0.0971, 0.0081, 0.966], ["Si", 0.6392, 0.698, 0.766], ["O", 0.5162, 0.7276, 0.7569], ["Si", 0.4862, 0.8377, 0.614], ["O", 0.9072, 0.1527, 0.7765], ["O", 0.3425, 0.7268, 0.5989], ["N", 0.4689, 0.1513, 0.6568], ["N", 0.9717, 0.6628, 0.8122], ["O", 0.7558, 0.1923, 0.6643], ["N", 0.9337, 0.7159, 0.8769], ["O", 0.1169, 0.3359, 0.9664], ["Si", 0.6451, 0.8066, 0.9095], ["Ge", 0.337, 0.2023, 0.668], ["O", 0.5903, 0.1179, 0.7668], ["Ge", 0.9593, 0.3224, 0.7044], ["O", 0.765, 0.7715, 0.8386], ["Si", 0.7078, 0.5553, 0.7244], ["Ge", 0.5746, 0.8175, 0.6725], ["O", 0.4309, 0.9351, 0.8637], ["Ge", 0.9006, 0.5508, 0.6739], ["O", 0.5776, 0.8205, 0.8814], ["O", 0.6533, 0.3908, 0.965], ["Si", 0.7767, 0.4745, 0.6223], ["Ge", 0.6804, 0.1406, 0.7372], ["O", 0.2179, 0.8381, 0.9607], ["O", 0.1235, 0.8037, 0.7238], ["Si", 0.0493, 0.2455, 0.7591], ["O", 0.7791, 0.5434, 0.9197], ["Si", 0.6744, 0.9832, 0.9535], ["N", 0.9602, 0.1689, 0.6908], ["Si", 0.169, 0.3663, 0.8104], ["O", 0.6829, 0.958, 0.922], ["Si", 0.1294, 0.3226, 0.9345], ["N", 0.108, 0.1498, 0.7412], ["Ge", 0.5928, 0.5225, 0.6674], ["O", 0.9874, 0.4614, 0.6829], ["O", 0.4161, 0.316, 0.756], ["O", 0.8193, 0.6044, 0.6028], ["Si", 0.851, 0.1143, 0.6627], ["O", 0.2637, 0.5244, 0.8191], ["O", 0.0211, 0.0257, 0.6035], ["O", 0.4548, 0.4905, 0.9636], ["O", 0.5181, 0.9428, 0.6833], ["N", 0.05, 0.9429, 0.8089], ["Si", 0.2472, 0.8718, 0.747], ["O", 0.5805, 0.5471, 0.781], ["Ge", 0.5406, 0.236, 0.9425], ["O", 0.5961, 0.1879, 0.7112], ["Si", 0.1084, 0.8209, 0.806], ["Ge", 0.5819, 0.1158, 0.6793], ["O", 0.7531, 0.8258, 0.7837], ["O", 0.9102, 0.4526, 0.6298], ["O", 0.9062, 0.4521, 0.9575], ["Si", 0.8848, 0.1756, 0.8089], ["O", 0.6808, 0.8563, 0.9674], ["O", 0.0108, 0.3275, 0.8177], ["Si", 0.3846, 0.6457, 0.8367], ["O", 0.0889, 0.4425, 0.5947], ["O", 0.8123, 0.2238, 0.5964], ["N", 0.9743, 0.2008, 0.6369], ["O", 0.4648, 0.7836, 0.6443], ["Ge", 0.0425, 0.9442, 0.8884], ["O", 0.3803, 0.1968, 0.6044], ["Ge", 0.9533, 0.3279, 0.6168], ["O", 0.1826, 0.986, 0.9138], ["Si", 0.1955, 0.0816, 0.9398], ["O", 0.8566, 0.6629, 0.9663], ["O", 0.5012, 0.5062, 0.6009], ["O", 0.7829, 0.7895, 0.911], ["Si", 0.0857, 0.0836, 0.8307], ["O", 0.4792, 0.0588, 0.8152], ["O", 0.1978, 0.2471, 0.8234], ["Ge", 0.3879, 0.3615, 0.6182], ["O", 0.6266, 0.8489, 0.601], ["Ge", 0.8968, 0.6365, 0.8435], ["O", 0.5891, 0.4767, 0.7016], ["O", 0.982, 0.9146, 0.6999], ["Ge", 0.0646, 0.0991, 0.7058], ["N", 0.2585, 0.1705, 0.7005], ["O", 0.7445, 0.1856, 0.811], ["O", 0.2713, 0.4601, 0.9243], ["Ge", 0.8605, 0.8838, 0.8119], ["O", 0.4376, 0.7963, 0.8217], ["N", 0.7999, 0.1436, 0.9633], ["Si", 0.3971, 0.9145, 0.8317], ["O", 0.9872, 0.3098, 0.9206], ["O", 0.5031, 0.7355, 0.7046], ["O", 0.1332, 0.0537, 0.8595], ["Ge", 0.3453, 0.8107, 0.9469], ["Ge", 0.8367, 0.2784, 0.9387], ["O", 0.6488, 0.9705, 0.7316], ["O", 0.3662, 0.8193, 0.9119], ["Si", 0.5034, 0.8181, 0.7321], ["Si", 0.09, 0.1512, 0.6247], ["O", 0.0309, 0.7296, 0.6725], ["Si", 0.8035, 0.5207, 0.9508], ["O", 0.1745, 0.8215, 0.7759], ["N", 0.343, 0.6636, 0.962], ["N", 0.9128, 0.0573, 0.8259], ["Si", 0.6055, 0.1729, 0.7974], ["O", 0.3277, 0.6627, 0.8661], ["O", 0.1788, 0.1253, 0.6479], ["N", 0.8484, 0.3021, 0.733], ["O", 0.5926, 0.3138, 0.7945], ["N", 0.4958, 0.0018, 0.6052], ["Si", 0.7883, 0.6567, 0.8972], ["Si", 0.5675, 0.4, 0.7711], ["Si", 0.0115, 0.7863, 0.702], ["O", 0.6863, 0.4437, 0.7473], ["N", 0.0054, 0.3474, 0.7396], ["O", 0.5137, 0.9662, 0.9613], ["N", 0.3665, 0.1669, 0.9552], ["Si", 0.4242, 0.8105, 0.8823], ["Ge", 0.5011, 0.148, 0.6208], ["O", 0.2099, 0.2963, 0.6076], ["Si", 0.3984, 0.568, 0.944], ["N", 0.6674, 0.2297, 0.9228]]}, "definitions": "The barrier for holes is the channel's valence edge less the insulator's, and that for electrons is the insulator's conduction edge less the channel's. By our own rule, the glass's valence edge passes over one filled level for every 20 anions, which in oxides usually puts it 0.2 to 0.7 eV under the highest, and with nitrogen can put it further. Its conduction edge passes over up to as many empty levels that are spread over fewer than ten atoms.", "notes_on_the_results": {"why_null": "Most of this design's stacks have no gap, so charge can cross their interfaces and pin the line-up. The mean barriers are left null, as are those of each stack with no gap."}, "run_times": ["r²SCAN and HSE06 on the channel's crystal (4 atoms): 11 s on 16 vCPUs (Intel Xeon).", "melt, quench and vibrations of the glass with PET-MAD, 6 runs (118 atoms): 2,638 to 5,033 s each on 4 vCPUs (AMD EPYC).", "r²SCAN relaxation of the glass in the DFT code, 6 runs (118 atoms): 192 to 680 s each on 16 vCPUs (AMD EPYC, Intel Xeon).", "levels of the glass in the DFT code, once with HSE06 and twice with dielectric-dependent PBE0, 6 runs (118 atoms): 280 to 522 s each on 16 vCPUs (AMD EPYC, Intel Xeon).", "melt and quench of the insulator on the channel with PET-MAD, 10 runs (303 atoms): 642 to 4,480 s each on 16 vCPUs (AMD EPYC, Intel Xeon).", "r²SCAN relaxation of the stack in the DFT code, 10 runs (393 atoms): 382 to 1,134 s each on 16 vCPUs (AMD EPYC, Intel Xeon)."]}